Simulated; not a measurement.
{"formula": "Al3TiN4", "space_group": "Pm-3m", "property": "dilute substitutional solute", "of": {"solute": "Co"}, "method": {"name": "r²SCAN supercell, relaxed in a fixed cell and corrected for its strain", "program": "dft", "known_error": "In pure non-magnetic metals, plain r²SCAN missed 22 measured heats of solution by 0.13 eV on average and up to 0.5, 32 changes of volume by 0.6 Å³ and up to 3.8, with transition metals' the worst, and 18 bindings with a vacancy by 0.07 eV and up to 0.2, and all three heats at saturation were 0.3 to 0.7 eV too high; no compound was checked; no magnet was checked in this functional."}, "notes": ["One atom of Co took the place of one of Al or Ti or N in a ferromagnetic supercell of 96 atoms that repeats every 10.1 Å, and the atoms were relaxed in the fixed cell. Each of four unlike sites was calculated.", "No site between the atoms was calculated. Each relaxation kept its starting symmetry, so a lower form with less would have been missed. Zero-point motion and the entropy of vibrations are left out.", "An element's sites are numbered in the order in which the structure lists them."], "caution": "Some of these results are doubtful; see the notes after them.", "structure": {"cell": {"a": 4.109}, "sites": [["Al", "3c", 0, 0.5, 0.5], ["Ti", "1a", 0, 0, 0], ["N", "1b", 0.5, 0.5, 0.5], ["N", "3d", 0.5, 0, 0]], "relaxed_in": "r²SCAN", "starting_structure": "an ordered model of a disordered alloy, made by putting other elements into a structure from the Materials Project or the Crystallography Open Database and relaxing it with the learned potential PET-OMat"}, "values": {"replaces": "Al", "heat_of_solution_from_its_element_eV": -1.24, "chemical_potential_of_the_replaced_atom_for_that_heat_from_its_element_eV": -2.23, "heat_of_solution_at_saturation_eV": -1.24, "change_of_volume_Å3_per_solute_atom": 1.7, "solute_moment_μB": 1.9}, "ground_state": {"method": "r²SCAN", "program": "dft", "energy_above_hull_meV_per_atom": 293, "magnetic_order": "ferromagnetic", "kind_of_order_is_decided_in_this_method": false}, "notes_on_the_results": {"notes": ["Its heat of solution on Al is −1.24 eV, counted from ferromagnetic fcc Co (space group Fm-3m, lower in r²SCAN than its usual form), so dissolving it gives off heat. That is for the growth of the host that favours the solute most, with a chemical potential, counted from the element at 0 K, of −2.23 eV for Al, in equilibrium with N₂ gas at 1000 K and 1 bar and solid TiN from the Materials Project. It would be −0.42 eV on Ti, 4.13 eV on N2 and 7.24 eV on N1, in the growth that favours each. So those differences aren't site preferences. In a growth in which the host is poorest in Al, the Co prefers the site of Al to that of Ti by 0.82 eV. In a growth in which the host is poorest in Ti, the Co prefers the site of Al to that of Ti by 0.82 eV. In a growth in which the host is poorest in N, the Co prefers the site of Al to that of Ti by 0.82 eV. None of the compounds of Co that were calculated would form first in that growth, so the heat at saturation is the same. With little or no cost even then, it may dissolve far beyond the dilute limit, or form a compound that isn't listed. The host lies 293 meV per atom above its competing phases, which set the chemical potentials. Its own atoms' are on average that much higher, and one element's may be several times that, which would shift the heats. r²SCAN puts the magnetic metal Co too low in energy beside many of its compounds, so a heat that is counted from it may be some tenths of an eV too high, above all where the solute loses its moment.", "Relaxing moves the nearest atoms: 6 N by 0.12 Å outwards on average. By the cell's stress and the host's bulk modulus, each atom of Co would swell the crystal by 1.7 Å³, or 19% of a mean atom's volume. The Co has a moment of 1.95 μB. A real solute's may fluctuate or be screened, which this calculation can't show, and its size and heat depend on it. The cell has a net moment of 2.50 μB, along the solute's.", "The real host may have no moments, and any that they induce on the solute would then be false too.", "The remaining notes are on the crystal's structure and ground state.", "The magnetic order is undecided, since the lowest states are too close to rank with confidence. DFT often gives a metal weak moments that the real one lacks, so this one's may not be real."]}, "run_times": {"this_property": ["Choice of a supercell: 2 s on 16 vCPUs (AMD EPYC).", "r²SCAN single point, 6 runs (8 atoms, 2,304 k-points, spin-polarised): 57 to 65 s each on 4 vCPUs, summing to 6.1 min.", "r²SCAN single point, 12 runs (96 atoms): from 48 s (3×3×3 k-mesh, spin-polarised) to 8.2 min (192 k-points, spin-polarised) on 16 vCPUs (AMD EPYC), summing to 27 min.", "r²SCAN relaxation in a fixed cell, 14 runs (96 atoms, 3×3×3 k-mesh, spin-polarised): from 60 s to 2.2 min (both of those: 5 steps) on 16 vCPUs (AMD EPYC), summing to 21 min.", "Together these used 13 vCPU-hours.", "Its runs, timed or not, include those on the perfect crystal, but not any shared ones behind its elements' energies and its competing phases."]}}